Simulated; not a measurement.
{"formula": "YAu5", "space_group": "P-62m", "property": "optical response and colour of a metal", "method": {"name": "r²SCAN", "program": "dft", "known_error": "In our tests on 21 metals, its reflectance near 633 nm missed the measured one by 4 percentage points in the median, but by 19 to 28 in copper, TiN and AuAl₂, and in an earlier test by 38 in VN."}, "notes": ["The spectrum is that of independent particles, without local fields or spin–orbit coupling. The free electrons' damping isn't calculated, but taken as 0.1 eV. The transitions between bands are smeared by 0.1 eV, and their lifetimes, which would smooth peaks and dips, are left out.", "A reflectance is a flat surface's at normal incidence, and the colour is that of its mirror reflection in daylight. They and ε are means over polarisations. The film is free-standing and has that mean ε, and the sunlight is AM1.5G. The sphere is far smaller than the wavelength, and a value for a range is a mean over photon energy. The dip is the lowest clear local minimum from 390 to 750 nm, and its place is only rough.", "r²SCAN puts the filled d bands of Au too high, so any transitions from them begin too low, in a true metal by some tenths of an eV.", "The lowest plasmon is taken as the first energy at which ε₁ rises through zero with an ε₂ under 2, or under 5 if that zero is sharp. The strongest peak of energy loss can lie far higher. Over 8 eV ε₁ often grazes zero, so the plasmon can be many eV wide, and another zero could have counted. Its energy hasn't been tested against measurement."], "values": {"unscreened_plasma_energy_of_free_electrons_eV": 5.7, "least_unscreened_plasma_energy_over_polarisations_eV": 5.16, "polarisation_of_plasmon_and_onset": "along c", "lowest_plasmon_eV": 10.26, "interband_onset_eV": null, "reflectance_percent": {"450 nm": 38, "550 nm": 53, "633 nm": 56, "650 nm": 57}, "permittivity_at_633_nm": {"ε1": -4.8, "ε2": 13}, "dip_in_reflectance": {"wavelength_nm": 440, "reflectance_percent": 37}, "interband_ε2": {"0.5 eV": 59, "0.75 eV": 42, "1 eV": 28, "1.25 eV": 20, "1.5 eV": 13, "2 eV": 13, "3 eV": 11, "5 eV": 7.2}, "plasmonic_quality_−ε1/ε2_at_633_nm": 0.36, "colour_CIELAB": {"L*": 77, "a*": 0, "b*": 14, "C*": 14}, "sunlight_absorbed_by_an_opaque_piece_percent": 37, "daylight_through_a_10_nm_film_percent": 36, "width_of_hyperbolic_range_eV": 0.0, "absorption_of_a_small_sphere_in_water_um2_per_um3": {"400 to 700 nm": 23, "700 to 1350 nm": 6.0}, "mean_interband_ε2_from_800_to_2500_nm": 31}, "structure": {"cell": {"a": 5.146, "c": 4.99}, "sites": [["Y", "1a", 0, 0, 0], ["Au", "2c", "1/3", "2/3", 0], ["Au", "3g", 0.3361, 0, 0.5]], "relaxed_in": "r²SCAN", "starting_structure": "a calculated one from the Alexandria database"}, "ground_state": {"method": "r²SCAN", "program": "dft", "energy_above_hull_meV_per_atom": 71, "magnetic_order": "none"}, "notes_on_the_results": {"notes": ["The free electrons' plasma energy is 5.70 eV (5.2 across c and 6.6 along c). The plasmon is given for light polarised along c, where the crystal conducts best. That polarisation's ε₁ first rises through zero at 2.49 eV, but with an ε₂ of 7.1 that is too damped to count as a plasmon. The lowest zero that is sharp, or has little loss, is the plasmon at 10.26 eV.", "Up to 8 eV, the mean ε₂ of the transitions between bands has a local peak of 11 at 3.1 eV. For light polarised along c, the ε₂ of the transitions between bands is already over 1 at 0.3 eV, the lowest energy that is looked at, so no onset is given. A clear window, in which it stays under 1 just above the plasmon, is looked for only where the plasmon lies under 5 eV.", "At 633 nm, depending on the polarisation, it reflects 54% across c and 61% along c, a contrast of 6 points by the unrounded values.", "Between 0.5 and 5 eV, a small sphere of it in water absorbs with its most prominent peak at 2.68 eV, where its cross-section for each volume is 29 μm² per μm³ and ε is −1.6 + 8.8i for the polarisation that absorbs most. By 5 eV that cross-section has risen further, to 58. The sphere's plasmon needs ε₁ near −3.5 and a small ε₂.", "From 4.84 eV to 5.43 eV, ε₁ is negative for one polarisation and positive for another, and that is the widest of several such stretches. But to count as hyperbolic it has to be larger in size than ε₂ in both, and no such range is 0.05 eV wide. Within that stretch it comes nearest at 5.20 eV, where ε is −0.91 + 7.1i across c and 1.1 + 7.2i along c."]}, "run_times": {"this_property": ["r²SCAN single point with independent-particle optics (6 atoms, 9×9×9 k-mesh, 94 bands, k·p interpolation between the k-points): 59 s on 4 vCPUs (Intel Xeon)."]}}